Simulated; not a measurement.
{"material": "amorphous Hf₆₀Al₄₀ oxide", "nominal_atomic_percent": {"Al": 14.29, "Hf": 21.43, "O": 64.29}, "how_its_cells_were_made": "The learned potential PET-MAD-S 1.6 cooled 6 melts of about 98 atoms (starting temperature 4300 to 4500 K) at 94 to 98 K/ps, with its pressure corrected to DFT's, to 45% of their starting temperature, and then to 300 K in a few ps. VASP, in r²SCAN+rVV10 without spin, then relaxed each glass's atoms and volume at 0 K. Springs kept the hot anions from pairing. So fast a quench leaves more disorder than a real glass has, and the composition may really crystallise or unmix.", "cell": "Number 2 of 6. One cell's values scatter about the glass's.", "atoms_in_the_cell": {"Al": 14, "Hf": 21, "O": 63}, "structure": {"method": "A learned potential's quench, last relaxed in r²SCAN+rVV10 by our DFT code.", "cubic_cell_side_angstrom": 10.427, "positions_angstrom": {"Al": [[7.12, 6.82, 6.93], [9.43, 2.93, 3.38], [3.77, 3.77, 3.22], [3.0, 9.37, 1.69], [6.87, 5.82, 9.41], [7.55, 3.51, 0.4], [1.51, 1.83, 2.87], [0.52, 7.33, 2.56], [4.97, 2.79, 10.34], [0.18, 4.16, 5.59], [5.74, 3.48, 7.93], [4.87, 8.52, 10.15], [2.41, 5.7, 4.46], [6.05, 2.5, 2.45]], "Hf": [[8.21, 9.17, 9.12], [10.41, 7.29, 6.42], [4.77, 0.54, 4.33], [2.71, 0.89, 9.88], [7.68, 4.05, 5.72], [8.04, 0.91, 6.21], [4.56, 5.92, 1.13], [2.1, 9.37, 4.75], [2.42, 2.22, 5.89], [8.5, 8.6, 4.01], [0.79, 7.55, 9.51], [0.83, 10.33, 7.72], [5.1, 0.36, 7.4], [1.15, 4.68, 1.26], [10.36, 10.38, 1.02], [2.58, 4.59, 8.69], [3.68, 7.78, 7.04], [10.1, 2.9, 8.54], [7.13, 0.01, 1.29], [8.03, 5.45, 2.59], [5.36, 6.88, 4.19]], "O": [[7.8, 5.31, 0.47], [8.57, 0.41, 0.01], [9.68, 1.2, 7.44], [8.53, 3.01, 9.55], [9.17, 7.06, 2.77], [9.36, 3.96, 6.85], [4.95, 2.6, 3.79], [6.05, 4.08, 9.66], [6.79, 2.61, 6.81], [1.0, 5.72, 5.63], [8.24, 2.29, 4.69], [7.56, 7.3, 8.57], [1.46, 5.92, 3.0], [3.79, 7.83, 1.07], [9.75, 8.66, 10.42], [1.4, 3.46, 7.17], [0.42, 8.15, 4.39], [4.29, 1.69, 6.04], [10.22, 1.54, 2.41], [2.95, 5.24, 0.2], [5.54, 7.22, 6.3], [2.68, 6.62, 8.36], [6.23, 6.4, 2.28], [0.63, 6.6, 0.81], [0.83, 4.03, 9.76], [7.15, 10.33, 7.9], [9.0, 9.91, 5.34], [0.63, 1.15, 9.6], [6.39, 1.96, 0.7], [3.29, 7.15, 5.05], [6.55, 8.44, 3.9], [9.16, 4.58, 4.35], [1.67, 8.51, 6.7], [4.59, 9.0, 8.42], [2.69, 0.9, 7.85], [3.23, 2.78, 10.0], [4.89, 3.73, 1.57], [6.19, 0.73, 2.89], [0.05, 6.34, 8.15], [9.83, 4.17, 2.01], [1.24, 8.9, 2.08], [0.6, 2.81, 4.48], [8.45, 7.17, 5.83], [2.93, 4.0, 4.83], [3.7, 9.38, 3.33], [6.68, 5.37, 4.53], [1.98, 0.66, 1.44], [1.23, 0.43, 5.81], [9.86, 8.84, 7.88], [6.88, 5.13, 7.51], [3.98, 5.58, 3.19], [5.39, 6.71, 9.88], [5.21, 1.84, 8.76], [8.72, 9.77, 2.35], [7.59, 3.36, 2.32], [2.29, 3.3, 2.3], [4.13, 10.16, 0.41], [4.16, 4.18, 7.66], [6.58, 9.0, 0.09], [1.77, 9.33, 9.45], [2.65, 1.09, 4.03], [3.84, 9.59, 5.92], [6.22, 0.16, 5.64]]}}, "density": {"method": "The volume that VASP's r²SCAN+rVV10 gave after the learned potential's quench.", "known_error": "It was 4% from the measured density (root mean square) in 45 oxide glasses and dense films.", "g_per_cm3": 7.52}, "thermal_conductivity": {"method": "Calculated by the harmonic theory of Allen and Feldman, in r²SCAN+rVV10 without spin, by our plane-wave PAW DFT code. That relaxed the cell's atoms again at its volume, to 0.003 eV/Å, and found its force constants by perturbation theory, at 500 eV and Γ. They were interpolated to 4×4×4 wavevectors, with the long-ranged forces of the Born charges. A mode's diffusivity sums its couplings to the others by the heat flux, and we gave that sum's delta function a Gaussian's standard deviation of 1.3 meV, which is four spacings of the lower half of the modes. The modes have Bose–Einstein statistics, and the structure is frozen at every temperature. Anharmonicity, the long free paths of sound waves, any electrons' heat and a film's interfaces are left out.", "known_error": "It usually reads low, and it failed its check on films. For about 55 bulk oxide glasses at room temperature, it gave a median 0.8 of the measured value, and 0.65 to 1.1 for eight in ten. About a quarter of those were measured as diffusivities, which we multiplied by our own heat capacities. For 19 oxide and nitride films the median was 0.8 too, but that range was 0.5 to 1.6, and it predicted the changes between one laboratory's films no better than assuming none. In–Zn and In–Ga–Zn oxides read 0.45 to 0.75, and no oxide of Hf or Zr could be checked. Other temperatures are nearly unchecked, and the cold values can be much lower still, as Si₃N₄'s was at 100 K.", "at_300_k_w_per_m_k": 0.867, "along_x_y_and_z_at_300_k_w_per_m_k": [0.851, 0.815, 0.936], "by_temperature_w_per_m_k": {"100 K": 0.371, "150 K": 0.543, "200 K": 0.682, "250 K": 0.789, "300 K": 0.867, "400 K": 0.969, "500 K": 1.03, "600 K": 1.06}}, "dielectric_response": {"method": "Perturbation theory in r²SCAN+rVV10 by our DFT code, on a shifted 2×2×2 mesh, with the ions' part from the harmonic modes at Γ. One soft mode can dominate that part in a cell.", "known_error": "These weren't themselves checked against measurements. In 356 oxide cells both constants were a median 2% above those of a method in VASP, whose static constant erred by about 25% against measured oxides. That one was 1.6 to 1.8 times too high for five of nine films with much La or Zr, and only 0.4 to 0.6 of the four highest measured constants, those of Nb₂O₅, SrTa₂O₆, LaLuO₃ and a bismuth borate.", "electronic_dielectric_constant": 3.86, "static_dielectric_constant": 17.0, "mean_born_charges_e": {"Al": 3.05, "Hf": 4.83, "O": -2.29}}, "run_times": ["r²SCAN+rVV10 relaxation, perturbation theory with a field and Allen–Feldman sums in our DFT code (98 atoms): 647 s on 16 vCPUs (AMD EPYC)."]}